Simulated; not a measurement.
{"property": "charge levels of a point defect", "host": "zinc-blende GaP", "formula": "GaP", "space_group": "F-43m", "defect": "Be on a site of Ga", "symbol": "Be_Ga", "method": "The defects' values and the gaps are calculated by DFT, and not measured. The main ones are the hybrid HSE06's, with r²SCAN's beside them where those were obtained. The program is the DFT code, a plane-wave PAW code, at 420 eV, with one mean-value k-point in each supercell. In every functional the cell is held at r²SCAN's lattice, and the host's sites and the distances between them are r²SCAN's. At each charge r²SCAN relaxed many starts in the small cell (sites, bonds made or broken, spins and random moves), and the best of those in the main cell. HSE06 then relaxed the best few at the charges that might be stable, with further starts where a carrier might settle on one atom. In the main cell the lowest states' energies add r²SCAN's change from that k-point to a 2×2×2 mesh. Charged cells have Kumagai and Oba's correction (Phys. Rev. B 89, 195205), by our own code, with the static permittivity. Band edges are the perfect crystal's in the same functional, a hybrid's from a coarse mesh plus r²SCAN's change to a fine one, and they aren't shifted to the measured gap. As a check of the size, r²SCAN's lowest structures were relaxed again in the large cell. There is no spin–orbit coupling, dispersion term or vibrational energy. Each run's spin is collinear and fixed. Open shells with no net spin were tried only on dangling bonds in a covalent crystal, or where some moments had turned over by themselves. Holes on separate anions were mostly tried only with parallel spins, so their net spin is undecided.", "known_error": "Against 60 measured levels of pairs, most of them in Si and none a deep one in an oxide, this method's HSE06 missed by 0.09 eV on average and by at most 0.42, so close levels or spins may be in the wrong order, and 14 of the 60 came out metastable or at or beyond a band's edge. Against 18 measured binding energies HSE06 missed by 0.21 eV on average and by at most 0.74, nearly always binding too strongly. Other functionals' values weren't checked against measurements. Levels in wide-gap oxides and nitrides are probably less sure, since they move with the share of exact exchange. The large cell moved about 95% of r²SCAN's levels and bindings by 0.09 eV or less, though it tends to move a layered host's further. Searching 61 defects again, with three times the random moves, found a lower state in HSE06 for 5 of them, by 0.2 to 0.5 eV, and at 7 of 183 stable charges.", "definitions": "Each charge has the lowest sites, shape and spin that were found for it, so a level may join states on unlike sites. Levels are thermodynamic. Stable charges, structures and unlabelled values are HSE06's. A level at or just beyond an edge is of a localised state, and may lie inside the real gap, above all where HSE06's is too narrow. Another functional's values are for the same charges, from its own valence band, and may lie outside its own gap. They're left out where no such state was obtained in it, or its lowest isn't counted. A state isn't counted if a carrier has over 30% of its weight spread on the far half of the atoms, so shallow, hydrogen-like levels are missing, and such a donor or acceptor shows as charged across the gap. Nor is one in which the host breaks down at an extreme charge, by joining its anions with more holes than the parts bring or by further atoms leaving their sites, though most that have a milder charge's shape do count, as do most pairs with v_O at +2. Such states weren't searched in full. A state's energy is its cell's less the perfect cell's, with its electrons exchanged at the valence band's top and no reservoir for its atoms. Its nearest atoms are in Å from its middle. An atom's moment is the spin in its share of the cell, which can be a neighbour's dangling bond's. A small v is a vacancy.", "notes_with_values_in_HSE06_unless_they_name_another_method": [], "band_gap_eV": {"HSE06": 2.24, "r2SCAN": 1.84}, "stable_charges_in_HSE06": [-1], "charge_transition_levels": [], "states": [{"method": "HSE06", "charge": -1, "stable_for_fermi_levels_eV": [0.0, 2.24], "net_spin_μB": 0, "structure": "One Be lies on a 4-fold site of Ga, with 4 P at 2.20 Å.", "energy_eV": {"HSE06": 3691.862}, "of_which_Kumagai_Oba_correction_eV": 0.144, "nearest_atoms": ["Be 0.00 0.00 0.00", "P -1.27 -1.27 1.27", "P 1.27 1.27 1.27", "P 1.28 -1.27 -1.27", "P -1.27 1.27 -1.28"]}], "search": {"charges_tried": [-3, -2, -1, 0, 1], "r2SCAN_relaxations_in_the_small_cell": 135, "r2SCAN_relaxations_in_the_main_cell": 5, "HSE06_relaxations": 1}, "host_crystal": {"lattice": "relaxed in r²SCAN", "primitive_cell_Å": ["2.7255 -2.7255 0.0000", "-2.7255 0.0000 -2.7255", "2.7255 2.7255 0.0000"], "atoms_Å": ["Ga 0.0000 0.0000 0.0000", "P 1.3628 -1.3628 -1.3627"], "static_permittivity_in_r2SCAN_xx_yy_zz": [11.4, 11.4, 11.4], "supercells": {"small": {"atoms": 64, "nearest_image_Å": 10.9}, "main": {"atoms": 216, "nearest_image_Å": 16.4, "matrix": [[-3, -6, -3], [-3, 0, 3], [-3, 0, -3]], "k_point": [0.23, -0.23, -0.25]}, "large": {"atoms": 512, "nearest_image_Å": 21.8}}}, "run_times": ["search of many r²SCAN relaxations, four at a time, in the small cell, 5 runs (64 atoms): 235 to 807 s each on 16 vCPUs (AMD EPYC).", "r²SCAN relaxation, in the main cell, 6 runs: 4 to 7 s each on one H100.", "HSE06 band edges, in the primitive cell (2 atoms): 6 s on 32 vCPUs (AMD EPYC).", "r²SCAN band edges, in the primitive cell, 2 runs (2 atoms): 5 to 24 s each on 32 vCPUs (AMD EPYC).", "HSE06 relaxation, in the main cell, 2 runs: 10 to 11 s each on one H100.", "r²SCAN single point, in the main cell on 2×2×2 k-points, 3 runs: 7 s each on one H100.", "r²SCAN single point, in the main cell: 4 s on one H100.", "r²SCAN relaxation, in the large cell, 2 runs: 11 to 14 s each on one H100."]}